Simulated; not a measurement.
{"formula": "Ca2GeSiN4", "space_group": "I-4", "property": "point defect", "of": {"defect": "Ge vacancy"}, "method": {"name": "r²SCAN supercell at one k-point, searched from several starting structures in PBEsol, corrected for its size, and set against HSE06's band edges", "program": "VASP 6.6.1, with our DFT code for the band edges and the permittivity, and pydefect 0.10.1 for the correction", "known_error": "This sort of defect wasn't checked systematically, but donors' levels deeper than 0.1 eV were 0.4 eV from measured ones on average, and anion vacancies' 0.6 eV, and localised holes were up to 0.8 eV too deep; formation energies were 0.5 eV off for Schottky and Frenkel pairs, nearly all in halides, and a like calculation of neutral oxygen vacancies was 0.8 eV off."}, "notes": ["Charges from +4 to −4 were calculated, in a supercell of 64 atoms whose images lie 10.3 Å apart. There, at one mean-value k-point, away from Γ, VASP relaxed 60 defect structures with PBEsol, and then, with r²SCAN, the best at each charge that the defect held. A relaxation stops, often at its first step in the second functional, once it is predicted to gain under 4 meV more in the first or 8 meV in the second, and that gain is counted. One that runs out of steps may have up to 50 meV left. The size correction (after Kumagai and Oba) uses a static permittivity of 11 to 21 by axis.", "The remaining notes are on the crystal's structure and ground state.", "The gap in r²SCAN is typically 20 to 30% too narrow, by our tests."], "caution": "Some of these results are doubtful; see the notes after them.", "structure": {"cell": {"a": 5.327, "c": 7.068}, "sites": [["Ca", "2a", 0, 0, 0], ["Ca", "2c", 0, 0.5, 0.25], ["Ge", "2b", 0, 0, 0.5], ["Si", "2d", 0, 0.5, 0.75], ["N", "8g", 0.1591, 0.2599, 0.6295]], "relaxed_in": "r²SCAN", "starting_structure": "a calculated one from the Open Quantum Materials Database"}, "values": {"host_band_gap_eV": 5.01, "stable_charges": [4, 2, -3, -4], "further_charges_may_be_stable": true, "transition_levels": [{"charges": "+4/+2", "above_valence_band_eV": 0.9, "below_conduction_band_eV": 4.11}, {"charges": "+2/-3", "above_valence_band_eV": null, "below_conduction_band_eV": null}, {"charges": "-3/-4", "above_valence_band_eV": 2.7, "below_conduction_band_eV": 2.31, "kind": "hole localised at the defect"}], "formation_energy_with_fermi_level_at_valence_band_top_eV": {"+4": 0.87, "+3": 2.13, "+2": 2.67, "+1": 4.87, "0": 7.2, "-1": 8.73, "-2": 10.78, "-3": 12.67, "-4": 15.37}, "formation_energy_with_fermi_level_in_mid_gap_eV": 5.16, "growth_for_these_energies": {"chemical_potentials_from_elements_at_0_K_eV": {"Ge": -0.03}, "in_equilibrium_with": ["the phases into which the crystal would decompose, in its place", "solid CaGeN₂ from our own calculations", "solid CaGe₂ from the Materials Project", "solid Ca₂GeN₂ from the Materials Project"]}, "unpaired_electrons": {"+4": 0, "+2": 0, "-3": 1, "-4": 0}, "capture_of_a_carrier": {"charge_before": -3, "captures": "electron", "zero_phonon_line_eV": 2.31, "relaxation_energy_eV": 0.78, "mean_phonon_energy_meV": 64, "huang_rhys_factor": null, "classical_barrier_to_nonradiative_capture_eV": 0.75, "emission_peak_if_radiative_eV": 1.53, "emission_width_at_300_K_eV": 0.57}}, "ground_state": {"method": "r²SCAN", "program": "our DFT code", "energy_above_hull_meV_per_atom": 16, "magnetic_order": "none"}, "notes_on_the_results": {"notes": ["Aligned by the mean electrostatic potential, HSE06's valence-band top lies 0.56 eV below r²SCAN's, and its conduction-band bottom 0.11 eV above r²SCAN's, whose gap is 4.34 eV with the supercell's settings. Unless it is said below, a deep level stays put while those edges move, so its depth changes by that edge's shift.", "The level (+4/+2) takes more than one electron at once (negative U), and there the charge +3 lies 0.36 eV higher. The level (+2/−3) isn't settled, since if the localised hole comes out too deep, it comes out too near the valence band. The crossing (+2/−4) doesn't depend on that, and lies 2.12 eV above the valence-band top. At the level (−3/−4) the hole is localised on a pair of N that were 2.75 Å apart. Its energy is taken from the orbital that it empties, in the distorted cell with that orbital filled, since r²SCAN would spread it out, and moves with the valence-band top from r²SCAN to HSE06.", "At a charge of −4, one Ca atom nearby moves 3.1 Å, into the empty site, and then has 4 N at 2.17 to 2.27 Å. At a charge of +2, one N atom nearby moves 2.1 Å, into the empty site, and then has 2 N at 1.32 to 1.35 Å. At a charge of +4, one N atom nearby moves 2.5 Å, into the empty site, and then has 2 N at 1.32 to 1.38 Å, while one other N atom moves 1.5 Å, and 4 atoms have between them formed 3 N–N bonds of 1.32 to 1.38 Å. At a charge of −3 the defect has the localised hole. It is shared by two N, which close from 2.75 to 2.47 Å and hold 52% and 22% of its orbital.", "At a charge of 0 it or the atoms near it can rearrange, but the best such structure that was found misses being stable by 0.53 eV where it comes nearest: one Ca atom nearby moves 2.2 Å towards the site, and then has 5 N at 2.22 to 2.68 Å, and two N have formed a bond of 1.32 Å.", "By these energies the crystal can't form from N₂ at 1000 K and 1 bar (−1.03 eV for N), so, of the growths that its competing phases allow, the one that needs the least of that gas is taken, whether or not it is the best. These energies put the crystal 15 meV per atom above its competing phases of other formulas, which is within the functional's error, so it is taken as level with them, which narrows the chemical potentials' range or fixes them.", "At a charge of −3 the defect can capture an electron from the conduction-band bottom, which frees 2.31 eV. The atoms then move, by 5.7 amu^½ Å in mass-weighted distance, and give 0.78 eV to phonons, so the emission peaks at 1.53 eV. Of that relaxation, 0.13 eV is the correction for the cell's size, mostly for the ions' polarisation beyond it. The motion and its forces are only those within the cell. By the forces that set off that motion, the phonons' mean energy is 64 meV, and so the Huang–Rhys factor is 12. That makes the band 0.53 eV wide at half its height in the cold, and 0.57 eV at 300 K. The two states' parabolas cross 0.75 eV up, which is the classical barrier to capture without light. Any error in HSE06's gap passes into these energies. Stiff modes rule the phonons' mean energy, and far softer ones the atoms' motion, so that Huang–Rhys factor can't be trusted. The electron is taken from its band's edge, though by this method it first traps itself in this crystal, by 0.82 eV, which would lower the zero-phonon line by as much. In our tests in GaN, this method's emission peaks were 0.15 to 0.9 eV too low.", "At a charge of +2 at least one starting structure didn't settle, or rearranged the whole cell, and is left out. At a charge of −2 or above, the vacancy's holes can bond the anions around it in many ways. So further starting structures brought those anions together, or moved one towards the empty site. The most promising new structures, if any, were also relaxed in r²SCAN, and count where it finds them clearly lower. A still lower one isn't ruled out.", "With the Fermi level at the valence-band top, Si on Ge's site and a distant vacancy of Si together cost 0.7 eV less, so there this vacancy may turn into such a pair. With the Fermi level at the conduction-band bottom, Ca on Ge's site and a distant vacancy of Ca together cost 1.4 eV less, so there this vacancy may turn into such a pair. By this method a hole also traps itself in the perfect crystal, by perhaps 0.23 eV, so no more than the rest of its depth binds it to the defect.", "These numbers aren't settled, and are only for information. Counted from the valence-band top, the runs put the level (+2/−3) at 2.00 eV.", "With the Fermi level less than 1.17 eV below the conduction-band bottom its energy is below zero, so it would form until it had pushed the Fermi level back.", "The size correction reaches 3.2 eV, so the energy at a charge of +4 and −4 is less sure. At a charge of −4 it has in effect become Ca on Ge's site beside a vacancy of Ca. No barrier to that change was calculated, so a plain vacancy may persist, with other levels. Only the nearest neighbours are listed, so longer bonds may be left out. HSE06 often makes so wide a gap too narrow, by a few tenths of an eV or, in the widest, by over 2 eV, so levels may lie further from one edge or both than is given, and one just inside the true gap may be missed. The edges' error also passes into the formation energies of charged states, and of those with a shallow or localised carrier.", "The remaining notes are on the crystal's structure and ground state.", "The crystal lies 16 meV per atom above another structure of this formula, one from our own calculations in space group Pc."]}, "run_times": {"this_property": ["Our DFT code, r²SCAN single point (8 atoms, 108 k-points): 5 s on 4 vCPUs (AMD EPYC).", "Our DFT code, HSE06 single point with band energies (8 atoms, 4×4×4 k-mesh, bands at 2 k-points): 15 s on 16 vCPUs (AMD EPYC).", "Our DFT code, r²SCAN single point with band energies (8 atoms, 6×6×6 k-mesh, bands at 4 k-points): 7 s on 4 vCPUs (AMD EPYC).", "Our DFT code, r²SCAN DFPT Γ-point phonons, permittivity and Born charges with their ground state (8 atoms, 108 k-points, further k-points of its own for the field's response): 13 s on 16 vCPUs (AMD EPYC).", "pydefect, finite-size charge corrections, 73 runs: 2 to 4 s each on 4 vCPUs, summing to 3.0 min.", "Its runs, timed or not, include those on the perfect crystal, and any on an element, but not those behind its hull of competing phases."]}}